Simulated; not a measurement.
{"material": "Ni₂Si on GaP(001)", "family": "semiconductors under one contact", "design": {"semiconductor": "GaP", "face": "(001)", "contact": "Ni2Si"}, "name": "Ni₂Si on GaP(001)", "semiconductor": "GaP", "semiconductor_face": "(001)", "contact": "Ni2Si", "contact_structure": "Co₂Si type", "contact_space_group": "Pnma", "spin": "none, so any magnetic order is left out", "terminating_element": null, "segregated_element": null, "method": "Periodic cells of alternating semiconductor and contact, each with two interfaces and its own orientation of the contact, which takes the strain. The learned potential PET-MAD chose each cell's endings and arrangement. Our DFT code then relaxed all but the semiconductor's middle in r²SCAN (PAW, 480 eV). A barrier joins r²SCAN's Fermi level to the bulk's HSE06 band edges through the electrostatic potential in that middle, with spin–orbit coupling in the valence edge. It and the interface energy are means of the cell's two interfaces. The interface energy is against the bulk semiconductor and the strained contact, whose strain energy is the learned potential's, at the chemical potentials given, which are in the middle of any range that is left free, and against the pure element for any added atoms. That with no reservoir has each cell at the potentials that favour it least, of those that the two crystals allow. A relaxation has settled once its forces are under 0.12 eV/Å and the next step promises under 0.03 eV, or once they are under 0.35 eV/Å and two steps have gained under 0.03 eV.", "check_against_measurements": {"summary": "The calculated electron barriers were compared with 84 published values, for cleanly laid metals and a few silicides on 16 semiconductors, and their difference between two semiconductors under one contact was 0.42 eV off (root mean square), or 0.38 eV without two partly finished cases. Diamond, SiC, GaN and ZnO were then set aside, as their barriers had been 0.6 to 1.2 eV off in separate checks of changing the contact, and on the other eleven it was 0.30 eV off, against 0.58 eV for predicting none, with barriers that were 0.16 eV too low on average, and nearly 0.4 eV on ZnS, ZnTe and CdTe. The difference between two contacts on one III–V crystal was worse than predicting none, and so was that between two nitrides or other such compounds on Si or Ge. On Ge, counting a later comparison, six of the seven contacts that were calculated under 0.35 eV measure 0.49 to 0.60. The ordered alloys, InAs, GaSb, AlSb, AlP, BP, BAs, BeTe, CdSe, the polar faces of CdS, compound contacts on any of these but Si and Ge, hole barriers, interface energies and the effect of changing the face are unchecked.", "properties": {"electron barrier": {"bar": "missed, with an error in a change of 0.42 eV, against a bar of 0.40 and 1.50 for predicting no change, once two partly finished cases are counted", "least_change_taken_as_resolved": "0.45 eV"}}, "failed": {"a barrier's change between two contacts on one III–V crystal": "an error in a change of 0.22 eV, against a bar of 0.40 and 0.17 for predicting no change", "a barrier's change between two nitrides or other such compounds on Si or Ge": "an error in a change of 0.36 eV, against a bar of 0.40 and 0.26 for predicting no change"}}, "notes": ["every interface is clean and at 0 K; the search lets the outer 3 to 4 Å of each crystal mix, which for a reactive metal can take up most or all of the contact, as that may be only 11 Å thick", "the search is short and can miss the lowest arrangement, and the barriers have no image lowering or band bending", "the k-mesh is shifted to leave out the zone's centre, so states at a band's very edge aren't sampled; a negative barrier means that the Fermi level lies in the band, and its size is rough", "VASP supplied the band edges' small steps from the k-mesh to the true extrema, and the spin–orbit shift"], "caution": "Some of these results are doubtful; see the notes after them.", "electron_barrier_eV": 1.27, "hole_barrier_eV": 0.97, "hse06_band_gap_eV": 2.23, "interface_energy_J_per_m2": 1.39, "interface_energy_with_no_reservoir_J_per_m2": 2.03, "values_are": "means over the cells", "cells_without_a_result": 0, "barrier_standard_error_eV": 0.08, "barrier_standard_error_is": "from the 0.14 eV by which such a contact's cells usually scatter", "chemical_potentials_against_the_elements_eV": {"Ga": -0.53, "P": -0.53, "Ni": -0.4, "Si": -0.79}, "cells": [{"contact_face": "(001)", "contact_strains_percent": [4.2, 4.1], "area_angstrom2": 118.8, "formula": "Ga64Ni129P72Si60", "electron_barrier_eV": 1.21, "hole_barrier_eV": 1.02, "interface_energy_J_per_m2": 1.28, "rough_electron_barriers_at_the_semiconductors_upper_and_lower_faces_from_the_field_in_its_middle_eV": [1.41, 1.01], "k_mesh": [4, 2, 1], "largest_force_eV_per_angstrom": 0.047, "relaxation_settled": true, "thickest_mixed_layer_angstrom": 0.0, "contact_atoms": 189, "contact_atoms_over_3.6_angstrom_from_the_semiconductors": 144, "structure_from_the_learned_potential": {"lattice_angstrom": [[7.707, 0.0, 0.0], [0.0, 15.415, 0.0], [-1.904, -1.071, 40.805]], "species": ["Si", "Si", "Si", "Si", "Si", "Si", "Ni", "Ni", "Ni", "Ni", "Ni", "Ni", "Ni", "Ni", "Ni", "Ni", "Ni", "Ni", "Si", "Si", "Si", "Si", "Si", "Si", "Ni", "Ni", "Ni", "Ni", "Ni", "Ni", "Ni", "Ni", "Ni", "Ni", "P", "P", "P", "P", "P", "P", "P", "P", "Ga", "Ga", "Ga", "Ga", "Ga", "Ga", "Ga", "Ga", "P", "P", "P", "P", "P", "P", "P", "P", "Ga", "Ga", "Ga", "Ga", "Ga", "Ga", "Ga", "Ga", "P", "P", "P", "P", "P", "P", "P", "P", "Ga", "Ga", "Ga", "Ga", "Ga", "Ga", "Ga", "Ga", "P", "P", "P", "P", "P", "P", "P", "P", "Ga", "Ga", "Ga", "Ga", "Ga", "Ga", "Ga", "Ga", "P", "P", "P", "P", "P", "P", "P", "P", "Ga", "Ga", "Ga", "Ga", "Ga", "Ga", "Ga", "Ga", "P", "P", "P", "P", "P", "P", "P", "P", "Ga", "Ga", "Ga", "Ga", "Ga", "Ga", "Ga", "Ga", "P", "P", "P", "P", "P", "P", "P", "P", "Ga", "Ga", "Ga", "Ga", "Ga", "Ga", "Ga", "Ga", "P", "P", "P", "P", "P", "P", "P", "P", "Ga", "Ga", "Ga", "Ga", "Ga", "Ga", "Ga", "Ga", "P", "P", "P", "P", "P", "P", "P", "P", "Ni", "Ni", "Ni", "Ni", "Ni", "Ni", "Ni", "Ni", "Ni", "Ni", "Ni", "Si", "Si", "Si", "Si", "Si", "Si", "Ni", "Ni", "Ni", "Ni", "Ni", "Ni", "Ni", "Ni", "Ni", "Ni", "Ni", "Ni", "Si", "Si", "Si", "Si", "Si", "Si", "Ni", "Ni", "Ni", "Ni", "Ni", "Ni", "Ni", "Ni", "Ni", "Ni", "Ni", "Ni", "Si", "Si", "Si", "Si", "Si", "Si", "Ni", "Ni", "Ni", "Ni", "Ni", "Ni", "Ni", "Ni", "Ni", "Ni", "Ni", "Ni", "Si", "Si", "Si", "Si", "Si", "Si", "Ni", "Ni", "Ni", "Ni", "Ni", "Ni", "Ni", "Ni", "Ni", "Ni", "Ni", "Ni", "Si", "Si", "Si", "Si", "Si", "Si", "Ni", "Ni", "Ni", "Ni", "Ni", "Ni", "Ni", "Ni", "Ni", "Ni", "Ni", "Ni", "Si", "Si", "Si", "Si", "Si", "Si", "Ni", "Ni", "Ni", "Ni", "Ni", "Ni", "Ni", "Ni", "Ni", "Ni", "Ni", "Ni", "Si", "Si", "Si", "Si", "Si", "Si", "Ni", "Ni", "Ni", "Ni", "Ni", "Ni", "Ni", "Ni", "Ni", "Ni", "Ni", "Ni", "Si", "Si", "Si", "Si", "Si", "Si", "Ni", "Ni", "Ni", "Ni", "Ni", "Ni", "Ni", "Ni", "Ni", "Ni", "Ni", "Ni"], "cartesian_positions_angstrom": [[1.827, 11.276, -13.829], [5.679, 11.251, -13.874], [5.594, 6.357, -13.714], [1.75, 6.353, -13.712], [1.872, 1.391, -13.528], [5.724, 1.438, -13.499], [5.537, 8.99, -13.531], [1.693, 9.002, -13.514], [1.86, 3.983, -13.358], [5.752, 3.974, -13.362], [1.866, 14.533, -13.244], [5.704, 14.581, -13.242], [3.658, 5.938, -12.538], [7.516, 5.954, -12.604], [7.622, 10.761, -12.635], [3.768, 10.759, -12.66], [3.797, 0.771, -12.352], [7.655, 0.769, -12.332], [7.636, 13.894, -12.216], [3.79, 13.894, -12.218], [3.573, 8.494, -12.249], [7.426, 8.488, -12.31], [3.811, 3.633, -12.056], [7.664, 3.646, -11.992], [1.862, 12.445, -11.946], [5.708, 12.446, -12.015], [5.436, 7.441, -11.578], [1.557, 7.434, -11.571], [1.913, 2.441, -11.389], [5.736, 2.462, -11.359], [1.894, 9.971, -11.209], [5.732, 9.974, -11.219], [1.815, 5.002, -11.148], [5.698, 5.022, -11.156], [3.824, 1.654, -10.372], [7.683, 1.683, -10.369], [3.884, 6.095, -10.366], [0.014, 6.065, -10.396], [7.663, 10.804, -10.437], [3.812, 10.818, -10.45], [7.691, 13.032, -10.077], [3.835, 13.042, -10.078], [1.913, 1.96, -8.906], [5.764, 1.954, -8.901], [5.767, 9.719, -8.926], [1.912, 9.722, -8.919], [1.994, 5.782, -8.867], [5.845, 5.774, -8.859], [1.906, 13.428, -8.736], [5.762, 13.426, -8.738], [5.771, 0.019, -7.53], [1.916, 0.023, -7.532], [5.786, 7.746, -7.572], [1.926, 7.748, -7.571], [1.953, 3.856, -7.501], [5.806, 3.85, -7.496], [5.762, 11.509, -7.403], [1.909, 11.512, -7.4], [3.839, 11.55, -6.073], [3.845, 0.003, -6.138], [3.873, 3.85, -6.118], [3.855, 7.725, -6.156], [-0.016, 11.55, -6.073], [-0.006, 0.003, -6.137], [0.022, 3.85, -6.119], [0.001, 7.726, -6.153], [3.854, 13.488, -4.769], [3.854, 1.927, -4.769], [3.854, 5.781, -4.769], [3.854, 9.634, -4.769], [0.0, 13.488, -4.769], [0.0, 1.927, -4.769], [0.0, 5.781, -4.769], [0.0, 9.634, -4.769], [5.781, 9.634, -3.406], [5.781, 13.488, -3.406], [5.781, 1.927, -3.406], [5.781, 5.781, -3.406], [1.927, 9.634, -3.406], [1.927, 13.488, -3.406], [1.927, 1.927, -3.406], [1.927, 5.781, -3.406], [5.781, 11.561, -2.044], [5.781, 0.0, -2.044], [5.781, 3.854, -2.044], [5.781, 7.708, -2.044], [1.927, 11.561, -2.044], [1.927, 0.0, -2.044], [1.927, 3.854, -2.044], [1.927, 7.708, -2.044], [0.0, 7.708, -0.681], [0.0, 11.561, -0.681], [0.0, 0.0, -0.681], [0.0, 3.854, -0.681], [3.854, 7.708, -0.681], [3.854, 11.561, -0.681], [3.854, 0.0, -0.681], [3.854, 3.854, -0.681], [0.0, 9.634, 0.681], [0.0, 13.488, 0.681], [0.0, 1.927, 0.681], [0.0, 5.781, 0.681], [3.854, 9.634, 0.681], [3.854, 13.488, 0.681], [3.854, 1.927, 0.681], [3.854, 5.781, 0.681], [1.927, 5.781, 2.044], [1.927, 9.634, 2.044], [1.927, 13.488, 2.044], [1.927, 1.927, 2.044], [5.781, 5.781, 2.044], [5.781, 9.634, 2.044], [5.781, 13.488, 2.044], [5.781, 1.927, 2.044], [1.927, 7.708, 3.406], [1.927, 11.561, 3.406], [1.927, 0.0, 3.406], [1.927, 3.854, 3.406], [5.781, 7.708, 3.406], [5.781, 11.561, 3.406], [5.781, 0.0, 3.406], [5.781, 3.854, 3.406], [3.854, 3.854, 4.769], [3.854, 7.708, 4.769], [3.854, 11.561, 4.769], [3.854, 0.0, 4.769], [7.708, 3.854, 4.769], [7.708, 7.708, 4.769], [7.708, 11.561, 4.769], [7.708, 0.0, 4.769], [3.846, 5.769, 6.111], [3.855, 9.642, 6.113], [3.848, 13.496, 6.146], [3.858, 1.921, 6.138], [7.706, 5.771, 6.111], [7.71, 9.644, 6.124], [7.701, 13.494, 6.153], [7.71, 1.918, 6.144], [5.775, 5.758, 7.452], [5.776, 9.671, 7.476], [1.938, 9.665, 7.474], [1.923, 5.756, 7.466], [5.78, 1.893, 7.521], [5.77, 13.504, 7.537], [1.924, 13.519, 7.53], [1.937, 1.889, 7.51], [5.768, 7.702, 8.762], [1.926, 7.7, 8.771], [1.942, 11.573, 8.864], [5.774, 11.561, 8.89], [5.787, 3.854, 8.847], [1.903, 3.833, 8.85], [5.766, -0.002, 8.942], [1.928, 0.013, 8.939], [-0.018, 7.715, 10.088], [3.855, 7.721, 10.109], [7.725, 11.544, 10.229], [3.846, 11.56, 10.277], [3.831, 3.888, 10.164], [7.704, 3.853, 10.257], [-0.007, 0.03, 10.341], [3.846, -0.011, 10.372], [7.715, 9.543, 11.521], [3.761, 9.561, 11.58], [0.096, 5.861, 11.512], [3.821, 5.868, 11.612], [7.777, 13.422, 11.663], [3.956, 13.413, 11.805], [7.6, 2.009, 11.745], [3.754, 2.001, 11.785], [5.003, 3.887, 12.328], [5.739, 9.087, 12.528], [1.868, 9.251, 12.794], [5.993, 14.03, 12.806], [1.898, 14.093, 12.72], [5.829, 6.267, 12.598], [1.898, 6.274, 12.891], [1.776, 1.301, 12.828], [5.698, 1.421, 12.916], [5.522, 11.511, 13.484], [2.74, 11.734, 12.955], [7.638, 15.426, 13.708], [3.732, 0.367, 13.734], [7.512, 10.247, 13.786], [7.653, 5.169, 13.69], [3.812, 10.016, 13.953], [3.65, 5.039, 13.784], [3.88, 7.722, 13.568], [7.846, 12.575, 13.756], [7.621, 7.836, 13.642], [7.555, 2.862, 13.859], [3.948, 13.582, 14.037], [3.686, 2.722, 14.02], [5.69, 4.681, 14.716], [1.769, 4.381, 14.828], [5.637, 15.339, 14.947], [1.862, 15.168, 14.917], [1.767, 10.532, 14.964], [5.74, 9.379, 14.958], [5.75, 7.113, 14.744], [1.889, 7.793, 14.801], [1.732, 2.13, 14.972], [5.681, 2.387, 15.129], [5.872, 13.031, 15.107], [2.029, 12.827, 14.977], [4.058, 11.522, 15.734], [3.678, 6.28, 15.668], [3.675, 1.201, 16.03], [7.339, 11.398, 15.874], [7.782, 6.272, 15.689], [7.622, 1.113, 15.882], [3.586, 8.89, 16.081], [3.949, 3.749, 16.386], [3.67, 14.018, 16.441], [7.827, 8.837, 16.102], [7.409, 3.704, 16.302], [7.758, 13.946, 16.246], [5.7, 10.159, 17.027], [5.69, 5.284, 16.948], [5.745, 14.989, 17.177], [1.816, 9.937, 17.138], [1.872, 4.99, 16.988], [1.863, 15.53, 17.149], [5.709, 7.643, 16.992], [5.701, 1.919, 17.331], [5.71, 12.564, 17.396], [1.869, 7.384, 17.184], [1.775, 2.511, 17.184], [1.856, 12.235, 17.18], [3.767, 10.615, 18.129], [3.716, 5.725, 18.09], [3.867, 0.212, 18.335], [7.625, 10.652, 18.208], [7.678, 5.563, 18.075], [7.598, 0.327, 18.257], [3.786, 8.039, 18.28], [3.746, 2.552, 18.396], [3.732, 12.929, 18.479], [7.633, 7.9, 18.305], [7.572, 2.707, 18.418], [7.702, 12.98, 18.401], [5.715, 9.133, 19.097], [5.59, 4.001, 18.924], [5.801, 14.207, 19.376], [1.834, 9.076, 19.249], [1.87, 4.02, 19.131], [1.824, 14.242, 19.079], [5.74, 6.558, 19.353], [5.729, 1.439, 19.749], [5.6, 11.659, 19.867], [1.79, 6.552, 19.653], [1.818, 1.438, 19.591], [1.92, 11.686, 19.642], [3.797, 10.226, 20.372], [3.743, 5.277, 20.29], [3.738, 0.338, 20.544], [7.564, 10.372, 20.426], [7.617, 5.28, 20.302], [7.624, 0.088, 20.483], [3.797, 7.898, 20.547], [3.762, 2.93, 20.654], [3.734, 13.406, 20.666], [7.587, 8.013, 20.587], [7.608, 2.975, 20.656], [7.734, 13.15, 20.648], [5.697, 9.546, 21.555], [5.678, 4.735, 21.406], [5.66, 15.263, 21.693], [1.826, 10.052, 21.526], [1.827, 4.689, 21.509], [1.848, 14.978, 21.572], [5.698, 7.201, 21.58], [5.687, 2.403, 21.871], [5.727, 12.945, 21.82], [1.835, 7.664, 21.736], [1.833, 2.388, 21.789], [1.906, 12.597, 21.846], [3.978, 11.435, 22.346], [3.735, 6.224, 22.454], [3.653, 1.17, 22.674], [7.51, 11.444, 22.466], [7.633, 6.234, 22.461], [7.711, 1.146, 22.556], [3.587, 8.889, 22.985], [3.867, 3.677, 23.083], [3.776, 13.993, 23.095], [7.788, 8.897, 23.041], [7.474, 3.679, 23.06], [7.648, 13.997, 23.055], [5.711, 10.19, 23.688], [5.66, 5.176, 23.684], [5.732, 15.063, 23.934], [1.837, 10.361, 23.717], [1.814, 4.805, 23.755], [1.862, 15.279, 23.843], [5.676, 7.566, 23.802], [5.697, 1.974, 24.081], [5.722, 12.546, 24.112], [1.823, 7.153, 23.934], [1.802, 2.253, 24.069], [1.864, 12.622, 24.138], [3.789, 10.846, 24.802], [3.696, 5.484, 24.858], [3.814, 0.291, 25.037], [7.614, 10.85, 24.862], [7.612, 5.441, 24.856], [7.65, 0.369, 24.997], [3.737, 7.796, 25.032], [3.777, 2.659, 25.19], [3.809, 13.107, 25.32], [7.6, 7.755, 25.054], [7.584, 2.738, 25.199], [7.635, 13.122, 25.301], [5.661, 9.152, 25.75], [5.657, 4.002, 25.793], [5.748, 14.312, 26.117], [1.795, 9.126, 25.683], [1.855, 3.962, 25.951], [1.856, 14.351, 26.044], [5.62, 6.556, 26.216], [5.759, 1.477, 26.532], [5.678, 11.716, 26.558], [1.738, 6.516, 26.335], [1.895, 1.477, 26.5], [1.881, 11.721, 26.539]]}, "structure_relaxed_in_r2scan": {"lattice_angstrom": [[7.707, 0.0, 0.0], [0.0, 15.415, 0.0], [-1.907, -1.164, 40.824]], "species": ["Si", "Si", "Si", "Si", "Si", "Si", "Ni", "Ni", "Ni", "Ni", "Ni", "Ni", "Ni", "Ni", "Ni", "Ni", "Ni", "Ni", "Si", "Si", "Si", "Si", "Si", "Si", "Ni", "Ni", "Ni", "Ni", "Ni", "Ni", "Ni", "Ni", "Ni", "Ni", "P", "P", "P", "P", "P", "P", "P", "P", "Ga", "Ga", "Ga", "Ga", "Ga", "Ga", "Ga", "Ga", "P", "P", "P", "P", "P", "P", "P", "P", "Ga", "Ga", "Ga", "Ga", "Ga", "Ga", "Ga", "Ga", "P", "P", "P", "P", "P", "P", "P", "P", "Ga", "Ga", "Ga", "Ga", "Ga", "Ga", "Ga", "Ga", "P", "P", "P", "P", "P", "P", "P", "P", "Ga", "Ga", "Ga", "Ga", "Ga", "Ga", "Ga", "Ga", "P", "P", "P", "P", "P", "P", "P", "P", "Ga", "Ga", "Ga", "Ga", "Ga", "Ga", "Ga", "Ga", "P", "P", "P", "P", "P", "P", "P", "P", "Ga", "Ga", "Ga", "Ga", "Ga", "Ga", "Ga", "Ga", "P", "P", "P", "P", "P", "P", "P", "P", "Ga", "Ga", "Ga", "Ga", "Ga", "Ga", "Ga", "Ga", "P", "P", "P", "P", "P", "P", "P", "P", "Ga", "Ga", "Ga", "Ga", "Ga", "Ga", "Ga", "Ga", "P", "P", "P", "P", "P", "P", "P", "P", "Ni", "Ni", "Ni", "Ni", "Ni", "Ni", "Ni", "Ni", "Ni", "Ni", "Ni", "Si", "Si", "Si", "Si", "Si", "Si", "Ni", "Ni", "Ni", "Ni", "Ni", "Ni", "Ni", "Ni", "Ni", "Ni", "Ni", "Ni", "Si", "Si", "Si", "Si", "Si", "Si", "Ni", "Ni", "Ni", "Ni", "Ni", "Ni", "Ni", "Ni", "Ni", "Ni", "Ni", "Ni", "Si", "Si", "Si", "Si", "Si", "Si", "Ni", "Ni", "Ni", "Ni", "Ni", "Ni", "Ni", "Ni", "Ni", "Ni", "Ni", "Ni", "Si", "Si", "Si", "Si", "Si", "Si", "Ni", "Ni", "Ni", "Ni", "Ni", "Ni", "Ni", "Ni", "Ni", "Ni", "Ni", "Ni", "Si", "Si", "Si", "Si", "Si", "Si", "Ni", "Ni", "Ni", "Ni", "Ni", "Ni", "Ni", "Ni", "Ni", "Ni", "Ni", "Ni", "Si", "Si", "Si", "Si", "Si", "Si", "Ni", "Ni", "Ni", "Ni", "Ni", "Ni", "Ni", "Ni", "Ni", "Ni", "Ni", "Ni", "Si", "Si", "Si", "Si", "Si", "Si", "Ni", "Ni", "Ni", "Ni", "Ni", "Ni", "Ni", "Ni", "Ni", "Ni", "Ni", "Ni", "Si", "Si", "Si", "Si", "Si", "Si", "Ni", "Ni", "Ni", "Ni", "Ni", "Ni", "Ni", "Ni", "Ni", "Ni", "Ni", "Ni"], "cartesian_positions_angstrom": [[1.831, 11.308, -13.885], [5.676, 11.295, -13.903], [5.665, 6.392, -13.739], [1.809, 6.382, -13.747], [1.865, 1.445, -13.531], [5.719, 1.469, -13.508], [5.578, 9.027, -13.531], [1.731, 9.038, -13.526], [1.871, 4.026, -13.362], [5.732, 4.023, -13.368], [1.857, 14.577, -13.281], [5.708, 14.602, -13.282], [3.744, 5.883, -12.616], [7.602, 5.853, -12.675], [7.62, 10.833, -12.681], [3.763, 10.794, -12.711], [3.789, 0.748, -12.4], [7.651, 0.737, -12.384], [7.632, 13.859, -12.235], [3.782, 13.876, -12.244], [3.604, 8.55, -12.234], [7.462, 8.573, -12.28], [3.813, 3.626, -12.019], [7.667, 3.624, -11.997], [1.869, 12.448, -12.01], [5.684, 12.453, -12.042], [5.46, 7.462, -11.599], [1.573, 7.45, -11.615], [1.89, 2.475, -11.38], [5.741, 2.495, -11.355], [1.874, 9.964, -11.224], [5.726, 9.974, -11.23], [1.912, 5.073, -11.145], [5.774, 5.083, -11.149], [3.822, 1.639, -10.402], [7.677, 1.638, -10.395], [3.895, 6.153, -10.428], [0.031, 6.128, -10.467], [7.651, 10.831, -10.467], [3.797, 10.842, -10.492], [7.677, 13.045, -10.079], [3.822, 13.052, -10.09], [1.91, 1.956, -8.926], [5.762, 1.953, -8.922], [5.759, 9.705, -8.948], [1.902, 9.707, -8.942], [1.958, 5.753, -8.876], [5.813, 5.746, -8.873], [1.9, 13.452, -8.735], [5.751, 13.449, -8.736], [5.763, 0.03, -7.519], [1.911, 0.033, -7.52], [5.789, 7.732, -7.586], [1.929, 7.733, -7.583], [1.939, 3.838, -7.497], [5.794, 3.835, -7.493], [5.757, 11.512, -7.42], [1.907, 11.515, -7.418], [3.836, 11.552, -6.09], [3.84, 0.006, -6.141], [3.863, 3.847, -6.123], [3.858, 7.718, -6.17], [-0.018, 11.552, -6.092], [-0.013, 0.006, -6.142], [0.012, 3.846, -6.122], [0.003, 7.719, -6.166], [3.854, 13.488, -4.769], [3.854, 1.927, -4.769], [3.854, 5.781, -4.769], [3.854, 9.634, -4.769], [0.0, 13.488, -4.769], [0.0, 1.927, -4.769], [0.0, 5.781, -4.769], [0.0, 9.634, -4.769], [5.781, 9.634, -3.406], [5.781, 13.488, -3.406], [5.781, 1.927, -3.406], [5.781, 5.781, -3.406], [1.927, 9.634, -3.406], [1.927, 13.488, -3.406], [1.927, 1.927, -3.406], [1.927, 5.781, -3.406], [5.781, 11.561, -2.044], [5.781, 0.0, -2.044], [5.781, 3.854, -2.044], [5.781, 7.708, -2.044], [1.927, 11.561, -2.044], [1.927, 0.0, -2.044], [1.927, 3.854, -2.044], [1.927, 7.708, -2.044], [0.0, 7.708, -0.681], [0.0, 11.561, -0.681], [0.0, 0.0, -0.681], [0.0, 3.854, -0.681], [3.854, 7.708, -0.681], [3.854, 11.561, -0.681], [3.854, 0.0, -0.681], [3.854, 3.854, -0.681], [0.0, 9.634, 0.681], [0.0, 13.488, 0.681], [0.0, 1.927, 0.681], [0.0, 5.781, 0.681], [3.854, 9.634, 0.681], [3.854, 13.488, 0.681], [3.854, 1.927, 0.681], [3.854, 5.781, 0.681], [1.927, 5.781, 2.044], [1.927, 9.634, 2.044], [1.927, 13.488, 2.044], [1.927, 1.927, 2.044], [5.781, 5.781, 2.044], [5.781, 9.634, 2.044], [5.781, 13.488, 2.044], [5.781, 1.927, 2.044], [1.927, 7.708, 3.406], [1.927, 11.561, 3.406], [1.927, 0.0, 3.406], [1.927, 3.854, 3.406], [5.781, 7.708, 3.406], [5.781, 11.561, 3.406], [5.781, 0.0, 3.406], [5.781, 3.854, 3.406], [3.854, 3.854, 4.769], [3.854, 7.708, 4.769], [3.854, 11.561, 4.769], [3.854, 0.0, 4.769], [7.708, 3.854, 4.769], [7.708, 7.708, 4.769], [7.708, 11.561, 4.769], [7.708, 0.0, 4.769], [3.846, 5.772, 6.113], [3.858, 9.642, 6.113], [3.851, 13.497, 6.146], [3.859, 1.927, 6.138], [7.708, 5.775, 6.109], [7.706, 9.645, 6.123], [7.699, 13.497, 6.149], [7.714, 1.923, 6.143], [5.778, 5.762, 7.448], [5.775, 9.68, 7.481], [1.936, 9.685, 7.468], [1.92, 5.763, 7.467], [5.784, 1.902, 7.513], [5.771, 13.508, 7.538], [1.921, 13.522, 7.523], [1.939, 1.902, 7.516], [5.772, 7.703, 8.766], [1.921, 7.718, 8.763], [1.937, 11.586, 8.862], [5.77, 11.57, 8.893], [5.801, 3.862, 8.838], [1.88, 3.852, 8.87], [5.777, 0.014, 8.934], [1.934, 0.021, 8.932], [-0.009, 7.726, 10.094], [3.847, 7.756, 10.096], [7.722, 11.556, 10.229], [3.838, 11.605, 10.282], [3.83, 3.91, 10.123], [7.683, 3.862, 10.306], [0.002, 0.037, 10.341], [3.857, -0.01, 10.353], [7.675, 9.566, 11.515], [3.738, 9.608, 11.558], [0.052, 5.886, 11.539], [3.823, 5.955, 11.663], [7.791, 13.431, 11.641], [3.947, 13.449, 11.807], [7.594, 1.998, 11.769], [3.759, 1.969, 11.806], [4.81, 3.952, 12.243], [5.706, 9.089, 12.534], [1.844, 9.273, 12.818], [6.028, 14.0, 12.816], [1.89, 14.117, 12.723], [5.832, 6.239, 12.686], [1.865, 6.267, 12.915], [1.782, 1.372, 12.863], [5.703, 1.496, 12.937], [5.543, 11.513, 13.535], [2.819, 11.752, 13.015], [7.647, 15.48, 13.715], [3.739, 0.413, 13.733], [7.52, 10.222, 13.803], [7.662, 5.145, 13.727], [3.812, 9.971, 13.965], [3.633, 5.072, 13.832], [3.869, 7.649, 13.579], [7.876, 12.566, 13.744], [7.611, 7.81, 13.667], [7.593, 2.85, 13.927], [3.965, 13.643, 14.051], [3.718, 2.767, 14.065], [5.685, 4.63, 14.717], [1.77, 4.386, 14.879], [5.666, 15.359, 14.933], [1.87, 15.167, 14.909], [1.768, 10.558, 14.986], [5.742, 9.352, 14.958], [5.737, 7.107, 14.81], [1.885, 7.798, 14.81], [1.779, 2.144, 15.017], [5.702, 2.368, 15.156], [5.866, 13.049, 15.126], [2.048, 12.838, 14.986], [4.064, 11.523, 15.712], [3.681, 6.264, 15.726], [3.691, 1.182, 16.015], [7.282, 11.383, 15.836], [7.77, 6.252, 15.711], [7.656, 1.112, 15.901], [3.583, 8.864, 16.098], [3.964, 3.741, 16.435], [3.642, 14.003, 16.468], [7.826, 8.826, 16.122], [7.394, 3.705, 16.398], [7.759, 13.922, 16.282], [5.684, 10.141, 17.018], [5.692, 5.277, 16.955], [5.73, 14.978, 17.157], [1.83, 9.94, 17.123], [1.852, 5.001, 17.025], [1.862, 15.495, 17.146], [5.711, 7.609, 17.049], [5.708, 1.897, 17.338], [5.698, 12.544, 17.408], [1.864, 7.379, 17.195], [1.798, 2.474, 17.225], [1.84, 12.23, 17.189], [3.758, 10.62, 18.119], [3.728, 5.688, 18.127], [3.858, 0.234, 18.32], [7.629, 10.619, 18.174], [7.663, 5.638, 18.108], [7.6, 0.265, 18.26], [3.785, 7.984, 18.313], [3.768, 2.554, 18.421], [3.731, 12.906, 18.49], [7.63, 7.944, 18.318], [7.588, 2.61, 18.447], [7.682, 12.939, 18.43], [5.701, 9.135, 19.092], [5.653, 3.981, 18.919], [5.757, 14.202, 19.346], [1.845, 9.074, 19.215], [1.853, 4.021, 19.133], [1.845, 14.212, 19.072], [5.71, 6.562, 19.455], [5.725, 1.428, 19.782], [5.662, 11.654, 19.865], [1.821, 6.55, 19.679], [1.827, 1.431, 19.652], [1.893, 11.677, 19.704], [3.806, 10.272, 20.36], [3.753, 5.255, 20.309], [3.756, 0.239, 20.518], [7.588, 10.332, 20.397], [7.622, 5.266, 20.307], [7.627, 0.112, 20.476], [3.789, 7.965, 20.583], [3.772, 2.937, 20.658], [3.731, 13.35, 20.68], [7.596, 8.008, 20.59], [7.612, 2.975, 20.665], [7.714, 13.223, 20.661], [5.7, 9.605, 21.548], [5.687, 4.737, 21.427], [5.68, 15.189, 21.676], [1.845, 9.944, 21.522], [1.831, 4.708, 21.526], [1.844, 15.002, 21.578], [5.693, 7.299, 21.64], [5.69, 2.43, 21.876], [5.716, 12.894, 21.82], [1.837, 7.627, 21.754], [1.837, 2.422, 21.816], [1.876, 12.645, 21.842], [3.903, 11.43, 22.362], [3.742, 6.231, 22.44], [3.687, 1.158, 22.608], [7.54, 11.432, 22.414], [7.634, 6.237, 22.437], [7.681, 1.148, 22.542], [3.648, 8.88, 23.044], [3.837, 3.681, 23.105], [3.778, 13.997, 23.123], [7.741, 8.887, 23.056], [7.512, 3.683, 23.1], [7.64, 13.997, 23.102], [5.703, 10.206, 23.681], [5.669, 5.131, 23.69], [5.72, 15.126, 23.91], [1.846, 10.333, 23.694], [1.819, 4.878, 23.758], [1.859, 15.266, 23.834], [5.687, 7.46, 23.864], [5.696, 1.996, 24.072], [5.716, 12.542, 24.087], [1.828, 7.196, 23.942], [1.814, 2.182, 24.068], [1.861, 12.597, 24.107], [3.786, 10.826, 24.813], [3.718, 5.511, 24.861], [3.797, 0.317, 25.034], [7.619, 10.821, 24.834], [7.612, 5.504, 24.855], [7.648, 0.357, 25.01], [3.749, 7.791, 25.072], [3.774, 2.65, 25.199], [3.801, 13.057, 25.314], [7.613, 7.786, 25.079], [7.598, 2.692, 25.212], [7.634, 13.054, 25.307], [5.668, 9.136, 25.716], [5.673, 3.968, 25.733], [5.738, 14.293, 26.05], [1.813, 9.123, 25.647], [1.848, 3.935, 25.874], [1.859, 14.314, 26.002], [5.644, 6.517, 26.275], [5.748, 1.45, 26.548], [5.695, 11.687, 26.507], [1.78, 6.492, 26.351], [1.891, 1.444, 26.531], [1.86, 11.688, 26.497]]}}, {"contact_face": "(001)", "contact_strains_percent": [1.9, -6.8], "area_angstrom2": 104.0, "formula": "Ga56Ni96P63Si42", "electron_barrier_eV": 1.19, "hole_barrier_eV": 1.05, "interface_energy_J_per_m2": 1.47, "rough_electron_barriers_at_the_semiconductors_upper_and_lower_faces_from_the_field_in_its_middle_eV": [1.26, 1.12], "k_mesh": [4, 2, 1], "largest_force_eV_per_angstrom": 0.088, "relaxation_settled": true, "thickest_mixed_layer_angstrom": 0.3, "contact_atoms": 138, "contact_atoms_over_3.6_angstrom_from_the_semiconductors": 85, "structure_from_the_learned_potential": {"lattice_angstrom": [[3.854, 7.707, 0.0], [-11.561, 3.854, 0.0], [1.273, -2.647, 36.969]], "species": ["Si", "Si", "Si", "Si", "Si", "Si", "Ni", "Ni", "Ni", "Ni", "Ni", "Ni", "Ni", "Ni", "Ni", "Ni", "Ni", "Ni", "Si", "Si", "Si", "Si", "Si", "Si", "Ni", "Ni", "Ni", "Ni", "Ni", "Ni", "Ni", "Ni", "Ni", "Ni", "Ni", "P", "P", "Ni", "P", "P", "P", "P", "P", "Ga", "Ga", "Ga", "Ga", "Ga", "Ga", "Ga", "P", "P", "P", "P", "P", "P", "P", "Ga", "Ga", "Ga", "Ga", "Ga", "Ga", "Ga", "P", "P", "P", "P", "P", "P", "P", "Ga", "Ga", "Ga", "Ga", "Ga", "Ga", "Ga", "P", "P", "P", "P", "P", "P", "P", "Ga", "Ga", "Ga", "Ga", "Ga", "Ga", "Ga", "P", "P", "P", "P", "P", "P", "P", "Ga", "Ga", "Ga", "Ga", "Ga", "Ga", "Ga", "P", "P", "P", "P", "P", "P", "P", "Ga", "Ga", "Ga", "Ga", "Ga", "Ga", "Ga", "P", "P", "P", "P", "P", "P", "P", "Ga", "Ga", "Ga", "Ga", "Ga", "Ga", "Ga", "P", "P", "P", "P", "P", "P", "P", "Ga", "Ga", "Ga", "Ga", "Ga", "Ga", "Ga", "P", "P", "Ni", "P", "P", "P", "P", "P", "Ni", "Ni", "Ni", "Ni", "Ni", "Ni", "Ni", "Ni", "Ni", "Ni", "Ni", "Si", "Si", "Si", "Si", "Si", "Si", "Ni", "Ni", "Ni", "Ni", "Ni", "Ni", "Ni", "Ni", "Ni", "Ni", "Ni", "Ni", "Si", "Si", "Si", "Si", "Si", "Si", "Ni", "Ni", "Ni", "Ni", "Ni", "Ni", "Ni", "Ni", "Ni", "Ni", "Ni", "Ni", "Si", "Si", "Si", "Si", "Si", "Si", "Ni", "Ni", "Ni", "Ni", "Ni", "Ni", "Ni", "Ni", "Ni", "Ni", "Ni", "Ni", "Si", "Si", "Si", "Si", "Si", "Si", "Ni", "Ni", "Ni", "Ni", "Ni", "Ni", "Ni", "Ni", "Ni", "Ni", "Ni", "Ni", "Si", "Si", "Si", "Si", "Si", "Si", "Ni", "Ni", "Ni", "Ni", "Ni", "Ni", "Ni", "Ni", "Ni", "Ni", "Ni", "Ni"], "cartesian_positions_angstrom": [[-2.802, 1.208, -14.246], [0.461, 3.142, -14.228], [-7.959, 8.963, -14.262], [-5.415, 5.035, -14.151], [-8.531, 3.102, -14.15], [-2.198, 6.96, -14.021], [-6.743, 7.103, -13.865], [-4.118, 3.188, -13.698], [2.406, 7.17, -13.754], [-0.822, 5.143, -13.727], [-9.83, 5.133, -13.685], [-3.512, 8.981, -13.54], [-9.216, 7.47, -13.047], [-0.141, 7.361, -13.014], [-6.144, 9.401, -12.925], [-3.679, 5.651, -12.832], [-0.708, 1.696, -12.885], [-6.47, 3.523, -12.819], [-7.844, 5.527, -12.621], [1.229, 5.587, -12.648], [-2.138, 3.687, -12.545], [-1.416, 9.246, -12.394], [-5.015, 7.52, -12.426], [-7.14, 11.382, -12.41], [-2.959, 1.621, -11.958], [-8.705, 3.551, -11.798], [0.013, 3.763, -11.679], [-7.213, 7.665, -11.507], [-5.862, 5.553, -11.394], [-3.05, 7.768, -11.383], [-4.061, 3.801, -11.293], [-1.718, 5.647, -11.364], [-9.786, 5.842, -11.2], [2.522, 7.395, -11.2], [2.173, 4.78, -10.774], [-0.359, 1.734, -10.594], [-7.458, 9.67, -10.69], [-0.487, 7.723, -10.655], [-3.831, 9.673, -10.505], [-3.787, 5.824, -10.416], [0.141, 5.625, -10.258], [-7.749, 6.004, -10.242], [-3.885, 2.073, -9.999], [-5.714, 9.65, -9.053], [-2.099, 9.686, -8.917], [-9.757, 5.724, -8.859], [-5.725, 5.774, -8.853], [-1.913, 5.776, -8.836], [-1.905, 1.935, -8.798], [1.923, 5.79, -8.668], [-5.773, 7.752, -7.576], [-1.952, 7.734, -7.533], [-9.639, 3.805, -7.546], [-5.795, 3.866, -7.49], [-1.893, 3.866, -7.463], [-9.633, 7.641, -7.454], [1.947, 7.728, -7.43], [0.04, -0.008, -6.112], [0.004, 3.861, -6.091], [-7.717, 3.866, -6.133], [-7.662, 7.695, -6.138], [-0.042, 7.713, -6.128], [-3.858, 3.854, -6.129], [-3.867, 7.705, -6.145], [0.0, 1.927, -4.769], [0.0, 5.781, -4.769], [-7.708, 5.781, -4.769], [-7.708, 9.634, -4.769], [-3.854, 1.927, -4.769], [-3.854, 5.781, -4.769], [-3.854, 9.634, -4.769], [-5.781, 9.634, -3.406], [-9.634, 5.781, -3.406], [-1.927, 9.634, -3.406], [-5.781, 5.781, -3.406], [1.927, 5.781, -3.406], [-1.927, 1.927, -3.406], [-1.927, 5.781, -3.406], [-9.634, 3.854, -2.044], [1.927, 3.854, -2.044], [-5.781, 3.854, -2.044], [-5.781, 7.708, -2.044], [1.927, 7.708, -2.044], [-1.927, 3.854, -2.044], [-1.927, 7.708, -2.044], [-3.854, 7.708, -0.681], [-7.708, 3.854, -0.681], [0.0, 7.708, -0.681], [-3.854, 3.854, -0.681], [-7.708, 7.708, -0.681], [3.854, 7.708, -0.681], [0.0, 3.854, -0.681], [-3.854, 9.634, 0.681], [-7.708, 5.781, 0.681], [-3.854, 1.927, 0.681], [-3.854, 5.781, 0.681], [-7.708, 9.634, 0.681], [0.0, 1.927, 0.681], [0.0, 5.781, 0.681], [-1.927, 5.781, 2.044], [-1.927, 9.634, 2.044], [1.927, 5.781, 2.044], [-1.927, 1.927, 2.044], [-5.781, 5.781, 2.044], [-5.781, 9.634, 2.044], [-9.634, 5.781, 2.044], [-1.927, 7.708, 3.406], [-5.781, 3.854, 3.406], [1.927, 7.708, 3.406], [-1.927, 3.854, 3.406], [-5.781, 7.708, 3.406], [-9.634, 3.854, 3.406], [1.927, 3.854, 3.406], [0.0, 3.854, 4.769], [0.0, 7.708, 4.769], [-7.708, 7.708, 4.769], [3.854, 7.708, 4.769], [-3.854, 3.854, 4.769], [-3.854, 7.708, 4.769], [-7.708, 3.854, 4.769], [0.042, 5.773, 6.127], [-3.874, 1.934, 6.134], [-7.747, 9.64, 6.138], [0.0, 1.941, 6.16], [-3.851, 5.768, 6.121], [-3.855, 9.639, 6.162], [-7.691, 5.768, 6.1], [-1.895, 5.748, 7.425], [-5.786, 5.738, 7.468], [-5.825, 9.629, 7.476], [-1.967, 1.955, 7.501], [-9.577, 5.861, 7.484], [-1.918, 9.628, 7.532], [1.926, 5.753, 7.574], [-5.881, 7.659, 8.778], [-9.648, 3.908, 8.789], [-1.916, 7.632, 8.824], [-1.84, 3.892, 8.861], [1.825, 7.732, 8.898], [-5.71, 3.852, 8.947], [-9.496, 7.701, 8.991], [-3.916, 7.671, 10.007], [-0.035, 0.481, 10.028], [-7.724, 3.86, 10.17], [-3.72, 4.059, 10.272], [-0.089, 7.543, 10.33], [0.1, 3.442, 10.272], [-7.508, 7.861, 10.56], [-4.446, 9.569, 11.257], [-4.606, 6.302, 11.864], [-0.367, 1.824, 11.973], [-2.365, 2.727, 12.056], [-8.095, 5.202, 12.044], [1.084, 5.071, 12.086], [-1.414, 8.67, 12.125], [-7.613, 11.091, 12.198], [-6.389, 9.248, 12.256], [-9.306, 6.973, 12.449], [-0.207, 6.752, 12.568], [-3.414, 4.619, 12.52], [-6.581, 2.71, 12.536], [-3.532, 8.121, 12.721], [-0.83, 4.244, 12.815], [-6.638, 6.664, 12.711], [-9.909, 4.539, 13.206], [2.264, 6.512, 13.304], [-4.169, 2.407, 13.325], [-2.031, 5.99, 13.764], [-5.344, 4.297, 13.772], [-4.704, 10.131, 13.721], [0.944, 8.225, 13.93], [-7.939, 8.255, 13.78], [0.461, 2.485, 13.929], [-7.546, 4.481, 14.062], [-1.849, 2.484, 14.265], [-4.33, 6.305, 14.167], [1.344, 4.476, 14.34], [-1.445, 8.107, 14.29], [-6.972, 10.24, 14.407], [-5.683, 8.235, 14.714], [-0.611, 0.556, 14.938], [-8.928, 6.322, 14.962], [-3.182, 4.335, 15.038], [0.071, 6.351, 15.091], [-6.34, 2.487, 15.026], [-6.634, 6.293, 15.37], [-3.487, 8.197, 15.445], [-0.897, 4.344, 15.551], [-9.898, 4.372, 15.597], [2.34, 6.286, 15.662], [-4.115, 2.386, 15.666], [1.037, 8.307, 16.209], [-4.776, 10.174, 16.03], [-2.222, 6.353, 16.089], [0.346, 2.512, 16.156], [-7.913, 8.284, 16.06], [-5.427, 4.489, 16.085], [-2.138, 2.868, 16.851], [-7.902, 4.784, 16.684], [-1.529, 8.61, 16.815], [1.047, 4.782, 16.848], [-7.27, 10.568, 16.854], [-4.722, 6.74, 16.7], [-0.87, 1.016, 17.392], [-6.676, 2.953, 17.308], [-0.263, 6.804, 17.405], [-9.204, 6.807, 17.297], [-5.994, 8.707, 17.284], [-3.474, 4.892, 17.36], [-4.438, 2.909, 17.987], [-10.173, 4.876, 17.94], [-3.788, 8.686, 17.93], [-1.23, 4.848, 18.001], [1.993, 6.781, 17.988], [-6.968, 6.766, 17.876], [-3.135, 0.998, 18.64], [-8.921, 2.928, 18.496], [-2.482, 6.788, 18.586], [0.057, 2.925, 18.593], [-8.266, 8.705, 18.517], [-5.694, 4.862, 18.534], [-2.148, 2.935, 19.241], [-7.934, 4.877, 19.094], [-1.509, 8.713, 19.211], [1.047, 4.866, 19.195], [-7.284, 10.65, 19.183], [-4.717, 6.802, 19.126], [-0.849, 0.922, 19.722], [-6.653, 2.837, 19.62], [-0.217, 6.682, 19.738], [-9.199, 6.705, 19.629], [-5.978, 8.637, 19.643], [-3.404, 4.78, 19.691], [-4.085, 2.482, 20.476], [-9.87, 4.429, 20.398], [-3.458, 8.268, 20.445], [-0.908, 4.41, 20.511], [2.334, 6.356, 20.415], [-6.666, 6.361, 20.368], [1.06, 8.179, 20.962], [-4.73, 10.121, 20.886], [-2.17, 6.248, 21.002], [0.416, 2.413, 20.917], [-7.918, 8.205, 20.865], [-5.37, 4.34, 20.818], [-1.804, 2.416, 21.689], [-7.593, 4.346, 21.476], [-1.18, 8.174, 21.606], [1.412, 4.363, 21.52], [-6.947, 10.142, 21.551], [-4.403, 6.272, 21.557], [-0.512, 0.484, 22.169], [-6.324, 2.394, 22.066], [0.034, 6.214, 22.201], [-8.847, 6.299, 22.041], [-5.633, 8.23, 22.125], [-3.131, 4.346, 22.178]]}, "structure_relaxed_in_r2scan": {"lattice_angstrom": [[3.854, 7.707, 0.0], [-11.561, 3.854, 0.0], [1.287, -2.646, 37.021]], "species": ["Si", "Si", "Si", "Si", "Si", "Si", "Ni", "Ni", "Ni", "Ni", "Ni", "Ni", "Ni", "Ni", "Ni", "Ni", "Ni", "Ni", "Si", "Si", "Si", "Si", "Si", "Si", "Ni", "Ni", "Ni", "Ni", "Ni", "Ni", "Ni", "Ni", "Ni", "Ni", "Ni", "P", "P", "Ni", "P", "P", "P", "P", "P", "Ga", "Ga", "Ga", "Ga", "Ga", "Ga", "Ga", "P", "P", "P", "P", "P", "P", "P", "Ga", "Ga", "Ga", "Ga", "Ga", "Ga", "Ga", "P", "P", "P", "P", "P", "P", "P", "Ga", "Ga", "Ga", "Ga", "Ga", "Ga", "Ga", "P", "P", "P", "P", "P", "P", "P", "Ga", "Ga", "Ga", "Ga", "Ga", "Ga", "Ga", "P", "P", "P", "P", "P", "P", "P", "Ga", "Ga", "Ga", "Ga", "Ga", "Ga", "Ga", "P", "P", "P", "P", "P", "P", "P", "Ga", "Ga", "Ga", "Ga", "Ga", "Ga", "Ga", "P", "P", "P", "P", "P", "P", "P", "Ga", "Ga", "Ga", "Ga", "Ga", "Ga", "Ga", "P", "P", "P", "P", "P", "P", "P", "Ga", "Ga", "Ga", "Ga", "Ga", "Ga", "Ga", "P", "P", "Ni", "P", "P", "P", "P", "P", "Ni", "Ni", "Ni", "Ni", "Ni", "Ni", "Ni", "Ni", "Ni", "Ni", "Ni", "Si", "Si", "Si", "Si", "Si", "Si", "Ni", "Ni", "Ni", "Ni", "Ni", "Ni", "Ni", "Ni", "Ni", "Ni", "Ni", "Ni", "Si", "Si", "Si", "Si", "Si", "Si", "Ni", "Ni", "Ni", "Ni", "Ni", "Ni", "Ni", "Ni", "Ni", "Ni", "Ni", "Ni", "Si", "Si", "Si", "Si", "Si", "Si", "Ni", "Ni", "Ni", "Ni", "Ni", "Ni", "Ni", "Ni", "Ni", "Ni", "Ni", "Ni", "Si", "Si", "Si", "Si", "Si", "Si", "Ni", "Ni", "Ni", "Ni", "Ni", "Ni", "Ni", "Ni", "Ni", "Ni", "Ni", "Ni", "Si", "Si", "Si", "Si", "Si", "Si", "Ni", "Ni", "Ni", "Ni", "Ni", "Ni", "Ni", "Ni", "Ni", "Ni", "Ni", "Ni"], "cartesian_positions_angstrom": [[-2.785, 1.168, -14.335], [0.462, 3.116, -14.273], [-7.967, 8.938, -14.316], [-5.394, 5.012, -14.193], [-8.533, 3.083, -14.193], [-2.187, 6.922, -14.108], [-6.771, 7.099, -13.855], [-4.141, 3.184, -13.695], [2.419, 7.174, -13.743], [-0.84, 5.121, -13.685], [-9.823, 5.133, -13.694], [-3.527, 8.957, -13.576], [-9.252, 7.488, -13.037], [-0.126, 7.359, -13.125], [-6.144, 9.406, -12.965], [-3.669, 5.674, -12.835], [-0.717, 1.738, -12.855], [-6.491, 3.51, -12.841], [-7.863, 5.545, -12.598], [1.205, 5.625, -12.613], [-2.162, 3.688, -12.504], [-1.453, 9.216, -12.463], [-5.026, 7.528, -12.444], [-7.136, 11.396, -12.444], [-3.027, 1.621, -12.054], [-8.714, 3.534, -11.824], [0.016, 3.78, -11.639], [-7.187, 7.694, -11.503], [-5.862, 5.559, -11.408], [-3.073, 7.788, -11.378], [-4.088, 3.779, -11.261], [-1.756, 5.607, -11.291], [-9.779, 5.785, -11.201], [2.52, 7.429, -11.24], [2.216, 4.82, -10.788], [-0.344, 1.738, -10.572], [-7.423, 9.717, -10.721], [-0.418, 7.651, -10.772], [-3.809, 9.703, -10.496], [-3.796, 5.828, -10.424], [0.145, 5.58, -10.238], [-7.754, 6.056, -10.245], [-3.831, 1.995, -10.016], [-5.716, 9.659, -9.054], [-2.051, 9.708, -8.925], [-9.782, 5.717, -8.865], [-5.736, 5.767, -8.873], [-1.913, 5.794, -8.826], [-1.881, 1.966, -8.78], [1.926, 5.782, -8.669], [-5.78, 7.747, -7.586], [-1.963, 7.753, -7.523], [-9.631, 3.803, -7.537], [-5.786, 3.872, -7.488], [-1.898, 3.89, -7.44], [-9.638, 7.634, -7.452], [1.948, 7.73, -7.433], [0.037, -0.011, -6.115], [0.009, 3.86, -6.088], [-7.715, 3.866, -6.137], [-7.672, 7.692, -6.144], [-0.038, 7.714, -6.135], [-3.858, 3.855, -6.124], [-3.876, 7.706, -6.151], [0.0, 1.927, -4.769], [0.0, 5.781, -4.769], [-7.708, 5.781, -4.769], [-7.708, 9.634, -4.769], [-3.854, 1.927, -4.769], [-3.854, 5.781, -4.769], [-3.854, 9.634, -4.769], [-5.781, 9.634, -3.406], [-9.634, 5.781, -3.406], [-1.927, 9.634, -3.406], [-5.781, 5.781, -3.406], [1.927, 5.781, -3.406], [-1.927, 1.927, -3.406], [-1.927, 5.781, -3.406], [-9.634, 3.854, -2.044], [1.927, 3.854, -2.044], [-5.781, 3.854, -2.044], [-5.781, 7.708, -2.044], [1.927, 7.708, -2.044], [-1.927, 3.854, -2.044], [-1.927, 7.708, -2.044], [-3.854, 7.708, -0.681], [-7.708, 3.854, -0.681], [0.0, 7.708, -0.681], [-3.854, 3.854, -0.681], [-7.708, 7.708, -0.681], [3.854, 7.708, -0.681], [0.0, 3.854, -0.681], [-3.854, 9.634, 0.681], [-7.708, 5.781, 0.681], [-3.854, 1.927, 0.681], [-3.854, 5.781, 0.681], [-7.708, 9.634, 0.681], [0.0, 1.927, 0.681], [0.0, 5.781, 0.681], [-1.927, 5.781, 2.044], [-1.927, 9.634, 2.044], [1.927, 5.781, 2.044], [-1.927, 1.927, 2.044], [-5.781, 5.781, 2.044], [-5.781, 9.634, 2.044], [-9.634, 5.781, 2.044], [-1.927, 7.708, 3.406], [-5.781, 3.854, 3.406], [1.927, 7.708, 3.406], [-1.927, 3.854, 3.406], [-5.781, 7.708, 3.406], [-9.634, 3.854, 3.406], [1.927, 3.854, 3.406], [0.0, 3.854, 4.769], [0.0, 7.708, 4.769], [-7.708, 7.708, 4.769], [3.854, 7.708, 4.769], [-3.854, 3.854, 4.769], [-3.854, 7.708, 4.769], [-7.708, 3.854, 4.769], [0.048, 5.778, 6.122], [-3.872, 1.932, 6.127], [-7.733, 9.641, 6.13], [-0.003, 1.939, 6.152], [-3.849, 5.772, 6.117], [-3.852, 9.64, 6.158], [-7.685, 5.767, 6.095], [-1.892, 5.769, 7.422], [-5.779, 5.734, 7.47], [-5.817, 9.63, 7.483], [-1.971, 1.954, 7.506], [-9.579, 5.859, 7.467], [-1.914, 9.637, 7.532], [1.939, 5.753, 7.564], [-5.888, 7.656, 8.778], [-9.641, 3.913, 8.781], [-1.922, 7.65, 8.834], [-1.822, 3.912, 8.84], [1.837, 7.722, 8.897], [-5.692, 3.857, 8.949], [-9.482, 7.696, 8.972], [-3.929, 7.669, 10.025], [-0.023, 0.535, 10.006], [-7.712, 3.881, 10.156], [-3.681, 4.102, 10.259], [-0.082, 7.502, 10.323], [0.11, 3.408, 10.24], [-7.526, 7.86, 10.554], [-4.474, 9.601, 11.24], [-4.596, 6.262, 11.869], [-0.354, 1.817, 11.959], [-2.407, 2.675, 11.959], [-8.068, 5.232, 12.025], [1.114, 5.074, 12.055], [-1.55, 8.603, 12.152], [-7.604, 11.116, 12.218], [-6.412, 9.272, 12.238], [-9.312, 6.965, 12.47], [-0.206, 6.757, 12.549], [-3.391, 4.593, 12.548], [-6.6, 2.721, 12.515], [-3.659, 8.165, 12.76], [-0.812, 4.219, 12.715], [-6.624, 6.713, 12.678], [-9.858, 4.55, 13.19], [2.263, 6.514, 13.281], [-4.204, 2.335, 13.263], [-1.968, 5.907, 13.796], [-5.293, 4.244, 13.788], [-4.712, 10.172, 13.737], [0.948, 8.198, 13.951], [-7.935, 8.245, 13.798], [0.443, 2.467, 13.932], [-7.5, 4.522, 14.033], [-1.875, 2.495, 14.145], [-4.301, 6.287, 14.159], [1.329, 4.482, 14.293], [-1.467, 8.072, 14.284], [-6.993, 10.277, 14.356], [-5.694, 8.236, 14.696], [-0.66, 0.59, 15.0], [-8.95, 6.327, 14.99], [-3.184, 4.329, 15.083], [0.059, 6.343, 15.119], [-6.362, 2.484, 15.021], [-6.648, 6.301, 15.379], [-3.494, 8.186, 15.439], [-0.871, 4.301, 15.521], [-9.898, 4.355, 15.576], [2.352, 6.267, 15.625], [-4.103, 2.352, 15.604], [1.019, 8.294, 16.234], [-4.789, 10.146, 16.061], [-2.231, 6.351, 16.106], [0.364, 2.499, 16.192], [-7.901, 8.283, 16.091], [-5.435, 4.492, 16.09], [-2.14, 2.867, 16.819], [-7.917, 4.78, 16.679], [-1.528, 8.626, 16.792], [1.05, 4.792, 16.824], [-7.274, 10.584, 16.836], [-4.741, 6.761, 16.691], [-0.884, 1.047, 17.433], [-6.692, 2.975, 17.326], [-0.287, 6.824, 17.432], [-9.22, 6.837, 17.333], [-6.019, 8.73, 17.355], [-3.496, 4.926, 17.384], [-4.426, 2.905, 17.933], [-10.157, 4.868, 17.934], [-3.768, 8.685, 17.909], [-1.219, 4.835, 17.961], [2.006, 6.773, 17.955], [-6.968, 6.748, 17.853], [-3.111, 0.99, 18.68], [-8.901, 2.92, 18.551], [-2.474, 6.776, 18.626], [0.072, 2.918, 18.654], [-8.245, 8.696, 18.575], [-5.674, 4.853, 18.568], [-2.166, 2.955, 19.214], [-7.942, 4.896, 19.091], [-1.521, 8.736, 19.184], [1.028, 4.9, 19.155], [-7.296, 10.679, 19.161], [-4.731, 6.828, 19.125], [-0.842, 0.926, 19.771], [-6.641, 2.846, 19.655], [-0.218, 6.698, 19.759], [-9.199, 6.701, 19.666], [-5.976, 8.651, 19.696], [-3.403, 4.778, 19.718], [-4.092, 2.47, 20.469], [-9.865, 4.414, 20.404], [-3.448, 8.262, 20.445], [-0.92, 4.397, 20.493], [2.346, 6.356, 20.396], [-6.661, 6.344, 20.362], [1.074, 8.15, 21.012], [-4.705, 10.093, 20.948], [-2.158, 6.224, 21.032], [0.428, 2.377, 20.996], [-7.9, 8.172, 20.925], [-5.355, 4.315, 20.877], [-1.825, 2.413, 21.68], [-7.607, 4.358, 21.489], [-1.186, 8.179, 21.603], [1.39, 4.371, 21.437], [-6.959, 10.152, 21.558], [-4.41, 6.279, 21.544], [-0.52, 0.49, 22.259], [-6.313, 2.396, 22.131], [0.031, 6.214, 22.223], [-8.879, 6.32, 22.132], [-5.639, 8.233, 22.178], [-3.153, 4.352, 22.234]]}}, {"contact_face": "(001)", "contact_strains_percent": [4.8, -6.8], "area_angstrom2": 89.1, "formula": "Ga48Ni71P54Si29", "electron_barrier_eV": 1.41, "hole_barrier_eV": 0.83, "interface_energy_J_per_m2": 1.42, "rough_electron_barriers_at_the_semiconductors_upper_and_lower_faces_from_the_field_in_its_middle_eV": [1.46, 1.36], "k_mesh": [4, 4, 1], "largest_force_eV_per_angstrom": 0.046, "relaxation_settled": true, "thickest_mixed_layer_angstrom": 0.7, "contact_atoms": 100, "contact_atoms_over_3.6_angstrom_from_the_semiconductors": 58, "structure_from_the_learned_potential": {"lattice_angstrom": [[3.854, 7.707, 0.0], [-7.707, 7.707, 0.0], [-1.309, -4.242, 35.186]], "species": ["Si", "Si", "Si", "Si", "Si", "Ni", "Ni", "Ni", "Ni", "Ni", "Ni", "Ni", "Ni", "Ni", "Ni", "Si", "Si", "Si", "Si", "Si", "Ni", "Ni", "Ni", "Ni", "Ni", "Ni", "Ni", "Ni", "Ni", "Ni", "P", "P", "Ni", "P", "P", "P", "P", "Ga", "Ga", "Ga", "Ga", "Ga", "Ga", "P", "P", "P", "P", "P", "P", "Ga", "Ga", "Ga", "Ga", "Ga", "Ga", "P", "P", "P", "P", "P", "P", "Ga", "Ga", "Ga", "Ga", "Ga", "Ga", "P", "P", "P", "P", "P", "P", "Ga", "Ga", "Ga", "Ga", "Ga", "Ga", "P", "P", "P", "P", "P", "P", "Ga", "Ga", "Ga", "Ga", "Ga", "Ga", "P", "P", "P", "P", "P", "P", "Ga", "Ga", "Ga", "Ga", "Ga", "Ga", "P", "P", "P", "P", "P", "P", "Ga", "Ga", "Ga", "Ga", "Ga", "Ga", "P", "P", "P", "P", "P", "P", "Ga", "Ga", "Ga", "Ga", "Ga", "Ga", "P", "P", "P", "P", "P", "Ni", "Ni", "Ni", "Ni", "Ni", "Ni", "Ni", "Ni", "Ni", "Ni", "P", "Si", "Si", "Si", "Si", "Ni", "Ni", "Ni", "Ni", "Ni", "Ni", "Ni", "Ni", "Ni", "Ni", "Si", "Si", "Si", "Si", "Si", "Ni", "Ni", "Ni", "Ni", "Ni", "Ni", "Ni", "Ni", "Ni", "Ni", "Si", "Si", "Si", "Si", "Si", "Ni", "Ni", "Ni", "Ni", "Ni", "Ni", "Ni", "Ni", "Ni", "Ni", "Si", "Si", "Si", "Si", "Si", "Ni", "Ni", "Ni", "Ni", "Ni", "Ni", "Ni", "Ni", "Ni", "Ni"], "cartesian_positions_angstrom": [[1.42, 2.877, -14.537], [-3.953, 6.006, -14.374], [-3.29, 12.142, -14.386], [2.152, 9.325, -14.344], [-0.773, 7.649, -14.3], [-1.958, 9.587, -14.111], [-4.203, 14.194, -14.108], [0.406, 4.876, -14.094], [-5.032, 8.01, -14.012], [-2.732, 3.676, -14.017], [-1.956, 13.431, -13.119], [0.227, 9.298, -13.057], [-2.573, 7.318, -13.079], [-5.085, 11.699, -13.064], [-0.014, 2.344, -12.946], [-3.843, 9.565, -12.836], [-1.47, 5.254, -12.779], [-1.207, 11.218, -12.711], [1.683, 6.088, -12.724], [-6.807, 7.896, -12.551], [-3.596, 5.151, -12.21], [2.338, 8.185, -12.323], [-3.979, 13.734, -11.835], [-0.119, 7.154, -11.789], [0.275, 4.471, -11.637], [-2.03, 3.049, -11.66], [-4.504, 7.514, -11.541], [-1.84, 9.255, -11.491], [-5.771, 9.742, -11.366], [-3.306, 11.298, -11.331], [0.439, 9.102, -10.85], [-0.085, 2.56, -10.648], [-0.47, 11.143, -10.562], [-3.837, 9.299, -10.361], [-3.905, 5.755, -10.174], [-0.015, 5.857, -10.034], [-3.85, 12.963, -9.933], [-1.877, 1.987, -9.017], [-1.848, 9.684, -8.972], [-5.812, 9.67, -8.908], [-1.992, 5.832, -8.816], [-5.78, 5.763, -8.781], [1.92, 5.754, -8.75], [1.99, 7.772, -7.542], [-5.796, 7.746, -7.518], [-1.967, 3.846, -7.523], [-1.911, 11.521, -7.458], [-1.898, 7.781, -7.516], [1.881, 3.809, -7.439], [0.015, 0.016, -6.123], [-0.055, 3.835, -6.118], [0.036, 7.73, -6.158], [-3.852, 3.833, -6.11], [-3.841, 7.739, -6.152], [-3.858, 11.542, -6.119], [0.0, 1.927, -4.769], [0.0, 5.781, -4.769], [0.0, 9.634, -4.769], [-3.854, 5.781, -4.769], [-3.854, 9.634, -4.769], [-3.854, 13.488, -4.769], [-5.781, 5.781, -3.406], [-5.781, 9.634, -3.406], [1.927, 5.781, -3.406], [-1.927, 1.927, -3.406], [-1.927, 5.781, -3.406], [-1.927, 9.634, -3.406], [-5.781, 7.708, -2.044], [1.927, 3.854, -2.044], [1.927, 7.708, -2.044], [-1.927, 3.854, -2.044], [-1.927, 7.708, -2.044], [-1.927, 11.561, -2.044], [-3.854, 3.854, -0.681], [-3.854, 7.708, -0.681], [-3.854, 11.561, -0.681], [0.0, 0.0, -0.681], [0.0, 3.854, -0.681], [0.0, 7.708, -0.681], [-3.854, 5.781, 0.681], [-3.854, 9.634, 0.681], [-3.854, 13.488, 0.681], [0.0, 1.927, 0.681], [0.0, 5.781, 0.681], [0.0, 9.634, 0.681], [1.927, 9.634, 2.044], [-1.927, 5.781, 2.044], [-1.927, 9.634, 2.044], [-5.781, 5.781, 2.044], [-5.781, 9.634, 2.044], [1.927, 5.781, 2.044], [-1.927, 3.854, 3.406], [-1.927, 7.708, 3.406], [-1.927, 11.561, 3.406], [-5.781, 7.708, 3.406], [1.927, 3.854, 3.406], [1.927, 7.708, 3.406], [0.0, 0.0, 4.769], [0.0, 3.854, 4.769], [0.0, 7.708, 4.769], [-3.854, 3.854, 4.769], [-3.854, 7.708, 4.769], [-3.854, 11.561, 4.769], [0.05, 1.935, 6.104], [-0.022, 5.763, 6.14], [0.006, 9.643, 6.109], [-3.862, 5.771, 6.147], [-3.912, 9.652, 6.121], [-3.834, 13.47, 6.166], [-1.967, 9.669, 7.404], [-1.868, 1.954, 7.41], [1.911, 5.689, 7.489], [-1.948, 5.754, 7.527], [-5.751, 5.77, 7.573], [-5.803, 9.664, 7.579], [1.982, 7.699, 8.694], [-1.937, 7.768, 8.759], [-5.659, 7.724, 8.925], [-1.976, 3.8, 8.876], [-1.948, 11.485, 8.899], [1.813, 3.864, 9.016], [0.05, 8.196, 9.893], [-3.851, 15.381, 10.092], [-0.01, 11.002, 10.223], [-3.879, 11.28, 10.305], [-3.681, 7.968, 10.363], [-0.228, 3.895, 10.481], [-3.603, 13.428, 11.518], [-3.478, 5.914, 11.674], [-1.216, 1.49, 11.73], [-0.016, 6.842, 11.801], [-5.828, 9.821, 11.845], [-3.677, 9.658, 12.123], [0.385, 9.183, 12.099], [-1.402, 5.226, 12.365], [-7.108, 8.094, 12.462], [2.174, 6.767, 12.476], [-0.185, 11.641, 12.467], [-4.911, 11.914, 12.709], [0.083, 3.136, 12.78], [-5.55, 6.04, 12.773], [-2.071, 7.784, 12.783], [-1.595, 9.952, 12.91], [0.891, 5.138, 13.55], [-4.464, 7.88, 13.534], [-2.174, 3.363, 13.656], [-3.767, 13.811, 13.808], [-2.6, 11.674, 13.882], [2.565, 8.912, 13.938], [-0.035, 7.221, 13.999], [-3.344, 5.802, 13.934], [-5.567, 9.889, 14.022], [-3.032, 9.307, 14.684], [-0.346, 10.728, 14.755], [-6.415, 7.715, 14.871], [-0.953, 4.908, 14.872], [2.086, 6.441, 15.023], [-4.303, 11.256, 15.256], [-1.947, 6.974, 15.208], [-5.104, 5.21, 15.188], [0.282, 2.095, 15.286], [1.054, 8.469, 15.471], [-3.406, 13.293, 15.964], [-1.867, 2.765, 15.916], [-4.136, 7.278, 15.888], [1.246, 4.149, 15.841], [-1.063, 8.808, 16.11], [3.17, 8.054, 16.647], [-3.024, 4.978, 16.355], [-5.367, 9.483, 16.529], [0.116, 6.561, 16.6], [-2.255, 11.05, 16.505], [2.247, 5.948, 17.207], [-0.092, 10.758, 17.193], [-6.217, 7.45, 17.148], [-0.869, 4.594, 17.179], [-3.195, 9.086, 17.149], [0.951, 8.714, 17.672], [-5.183, 5.398, 17.514], [0.139, 2.513, 17.546], [-2.12, 7.022, 17.565], [-4.465, 11.584, 17.544], [-3.6, 13.791, 18.432], [-2.07, 3.223, 18.527], [-4.4, 7.652, 18.453], [0.983, 4.633, 18.511], [-1.358, 9.31, 18.517], [2.814, 8.858, 18.895], [-3.321, 5.565, 18.774], [-5.714, 10.248, 18.827], [-0.303, 7.292, 18.892], [-2.602, 11.739, 18.845], [1.867, 6.757, 19.444], [-0.455, 11.348, 19.541], [-6.618, 8.221, 19.445], [-1.168, 5.278, 19.563], [-3.558, 9.781, 19.483], [0.78, 9.169, 20.117], [-5.45, 5.905, 20.069], [0.009, 2.932, 20.213], [-2.458, 7.499, 20.118], [-4.73, 12.09, 20.131]]}, "structure_relaxed_in_r2scan": {"lattice_angstrom": [[3.854, 7.707, 0.0], [-7.707, 7.707, 0.0], [-1.318, -4.209, 35.167]], "species": ["Si", "Si", "Si", "Si", "Si", "Ni", "Ni", "Ni", "Ni", "Ni", "Ni", "Ni", "Ni", "Ni", "Ni", "Si", "Si", "Si", "Si", "Si", "Ni", "Ni", "Ni", "Ni", "Ni", "Ni", "Ni", "Ni", "Ni", "Ni", "P", "P", "Ni", "P", "P", "P", "P", "Ga", "Ga", "Ga", "Ga", "Ga", "Ga", "P", "P", "P", "P", "P", "P", "Ga", "Ga", "Ga", "Ga", "Ga", "Ga", "P", "P", "P", "P", "P", "P", "Ga", "Ga", "Ga", "Ga", "Ga", "Ga", "P", "P", "P", "P", "P", "P", "Ga", "Ga", "Ga", "Ga", "Ga", "Ga", "P", "P", "P", "P", "P", "P", "Ga", "Ga", "Ga", "Ga", "Ga", "Ga", "P", "P", "P", "P", "P", "P", "Ga", "Ga", "Ga", "Ga", "Ga", "Ga", "P", "P", "P", "P", "P", "P", "Ga", "Ga", "Ga", "Ga", "Ga", "Ga", "P", "P", "P", "P", "P", "P", "Ga", "Ga", "Ga", "Ga", "Ga", "Ga", "P", "P", "P", "P", "P", "Ni", "Ni", "Ni", "Ni", "Ni", "Ni", "Ni", "Ni", "Ni", "Ni", "P", "Si", "Si", "Si", "Si", "Ni", "Ni", "Ni", "Ni", "Ni", "Ni", "Ni", "Ni", "Ni", "Ni", "Si", "Si", "Si", "Si", "Si", "Ni", "Ni", "Ni", "Ni", "Ni", "Ni", "Ni", "Ni", "Ni", "Ni", "Si", "Si", "Si", "Si", "Si", "Ni", "Ni", "Ni", "Ni", "Ni", "Ni", "Ni", "Ni", "Ni", "Ni", "Si", "Si", "Si", "Si", "Si", "Ni", "Ni", "Ni", "Ni", "Ni", "Ni", "Ni", "Ni", "Ni", "Ni"], "cartesian_positions_angstrom": [[1.368, 2.936, -14.598], [-3.995, 6.057, -14.406], [-3.337, 12.15, -14.472], [2.189, 9.428, -14.332], [-0.825, 7.707, -14.333], [-1.999, 9.616, -14.082], [-4.218, 14.167, -14.114], [0.402, 4.91, -14.081], [-5.059, 8.025, -13.985], [-2.744, 3.7, -14.047], [-1.979, 13.407, -13.173], [0.208, 9.328, -13.086], [-2.598, 7.302, -13.067], [-5.077, 11.628, -13.061], [0.084, 2.301, -12.907], [-3.852, 9.531, -12.79], [-1.482, 5.242, -12.763], [-1.301, 11.21, -12.656], [1.734, 6.048, -12.716], [-6.823, 7.85, -12.556], [-3.637, 5.123, -12.254], [2.335, 8.169, -12.389], [-3.946, 13.672, -11.827], [-0.088, 7.121, -11.831], [0.296, 4.5, -11.635], [-1.96, 3.062, -11.761], [-4.541, 7.41, -11.521], [-1.826, 9.218, -11.47], [-5.757, 9.624, -11.319], [-3.339, 11.225, -11.22], [0.568, 9.035, -10.925], [-0.033, 2.608, -10.649], [-0.348, 11.023, -10.594], [-3.819, 9.166, -10.345], [-3.906, 5.635, -10.175], [-0.019, 5.878, -10.036], [-3.867, 12.938, -9.901], [-1.842, 1.998, -9.038], [-1.814, 9.76, -8.995], [-5.792, 9.666, -8.889], [-2.003, 5.835, -8.827], [-5.788, 5.769, -8.778], [1.917, 5.78, -8.742], [1.988, 7.792, -7.54], [-5.784, 7.746, -7.51], [-1.96, 3.855, -7.529], [-1.927, 11.547, -7.428], [-1.894, 7.81, -7.553], [1.875, 3.825, -7.445], [0.014, 0.017, -6.124], [-0.057, 3.833, -6.119], [0.024, 7.732, -6.165], [-3.85, 3.833, -6.114], [-3.822, 7.739, -6.16], [-3.87, 11.546, -6.112], [0.0, 1.927, -4.769], [0.0, 5.781, -4.769], [0.0, 9.634, -4.769], [-3.854, 5.781, -4.769], [-3.854, 9.634, -4.769], [-3.854, 13.488, -4.769], [-5.781, 5.781, -3.406], [-5.781, 9.634, -3.406], [1.927, 5.781, -3.406], [-1.927, 1.927, -3.406], [-1.927, 5.781, -3.406], [-1.927, 9.634, -3.406], [-5.781, 7.708, -2.044], [1.927, 3.854, -2.044], [1.927, 7.708, -2.044], [-1.927, 3.854, -2.044], [-1.927, 7.708, -2.044], [-1.927, 11.561, -2.044], [-3.854, 3.854, -0.681], [-3.854, 7.708, -0.681], [-3.854, 11.561, -0.681], [0.0, 0.0, -0.681], [0.0, 3.854, -0.681], [0.0, 7.708, -0.681], [-3.854, 5.781, 0.681], [-3.854, 9.634, 0.681], [-3.854, 13.488, 0.681], [0.0, 1.927, 0.681], [0.0, 5.781, 0.681], [0.0, 9.634, 0.681], [1.927, 9.634, 2.044], [-1.927, 5.781, 2.044], [-1.927, 9.634, 2.044], [-5.781, 5.781, 2.044], [-5.781, 9.634, 2.044], [1.927, 5.781, 2.044], [-1.927, 3.854, 3.406], [-1.927, 7.708, 3.406], [-1.927, 11.561, 3.406], [-5.781, 7.708, 3.406], [1.927, 3.854, 3.406], [1.927, 7.708, 3.406], [0.0, 0.0, 4.769], [0.0, 3.854, 4.769], [0.0, 7.708, 4.769], [-3.854, 3.854, 4.769], [-3.854, 7.708, 4.769], [-3.854, 11.561, 4.769], [0.04, 1.936, 6.107], [-0.027, 5.765, 6.144], [-0.005, 9.642, 6.111], [-3.866, 5.774, 6.147], [-3.919, 9.653, 6.122], [-3.842, 13.474, 6.165], [-1.978, 9.665, 7.413], [-1.884, 1.968, 7.413], [1.905, 5.69, 7.494], [-1.956, 5.761, 7.535], [-5.763, 5.768, 7.569], [-5.813, 9.683, 7.576], [1.942, 7.706, 8.689], [-1.976, 7.769, 8.789], [-5.698, 7.735, 8.923], [-1.967, 3.807, 8.89], [-1.944, 11.485, 8.898], [1.808, 3.879, 9.042], [0.021, 8.22, 9.886], [-3.893, 15.452, 10.073], [-0.012, 11.0, 10.221], [-3.862, 11.279, 10.307], [-3.742, 7.95, 10.389], [-0.223, 3.958, 10.511], [-3.619, 13.459, 11.5], [-3.474, 5.877, 11.633], [-1.18, 1.546, 11.72], [0.02, 6.856, 11.811], [-5.882, 9.833, 11.853], [-3.713, 9.655, 12.131], [0.394, 9.169, 12.092], [-1.403, 5.261, 12.347], [-7.105, 8.036, 12.459], [2.196, 6.775, 12.465], [-0.226, 11.643, 12.466], [-4.903, 11.913, 12.705], [0.058, 3.198, 12.842], [-5.562, 6.018, 12.737], [-2.051, 7.775, 12.754], [-1.625, 9.947, 12.806], [0.918, 5.179, 13.548], [-4.509, 7.878, 13.516], [-2.198, 3.407, 13.634], [-3.738, 13.757, 13.792], [-2.587, 11.647, 13.906], [2.564, 8.94, 13.905], [-0.024, 7.245, 14.029], [-3.368, 5.815, 13.904], [-5.583, 9.886, 14.032], [-3.007, 9.241, 14.653], [-0.332, 10.578, 14.665], [-6.475, 7.714, 14.866], [-0.931, 4.912, 14.831], [2.146, 6.483, 15.01], [-4.259, 11.128, 15.3], [-1.946, 6.952, 15.185], [-5.01, 5.046, 15.211], [0.268, 2.064, 15.3], [1.104, 8.46, 15.492], [-3.359, 13.203, 15.918], [-1.861, 2.776, 15.864], [-4.167, 7.223, 15.832], [1.286, 4.139, 15.788], [-1.036, 8.758, 16.096], [3.195, 8.035, 16.805], [-2.966, 4.996, 16.41], [-5.428, 9.427, 16.606], [0.179, 6.58, 16.677], [-2.256, 10.992, 16.535], [2.304, 5.889, 17.146], [-0.085, 10.751, 17.097], [-6.194, 7.324, 17.079], [-0.815, 4.608, 17.112], [-3.201, 9.017, 17.068], [0.948, 8.793, 17.677], [-5.143, 5.323, 17.527], [0.107, 2.573, 17.537], [-2.104, 7.018, 17.565], [-4.466, 11.532, 17.552], [-3.586, 13.733, 18.399], [-2.121, 3.359, 18.464], [-4.408, 7.633, 18.397], [0.984, 4.703, 18.496], [-1.409, 9.399, 18.467], [2.761, 9.033, 18.944], [-3.333, 5.636, 18.82], [-5.805, 10.341, 18.857], [-0.332, 7.413, 18.88], [-2.62, 11.731, 18.864], [1.882, 6.871, 19.289], [-0.474, 11.407, 19.52], [-6.674, 8.252, 19.246], [-1.159, 5.366, 19.517], [-3.633, 9.788, 19.399], [0.74, 9.253, 20.136], [-5.493, 5.93, 20.083], [-0.016, 3.068, 20.287], [-2.46, 7.56, 20.125], [-4.744, 12.121, 20.144]]}}], "notes_on_the_results": {"notes": ["in cells 1, 2 and 3 the two interfaces together are rich in the semiconductor's anions, as the search could choose among a face's endings and add atoms; a real contact with fewer to draw on could have another barrier", "the search could add or remove atoms at the chemical potentials given, as if from a reservoir, and the interface energy includes what that gained; had the two crystals been their only source, with pure elements left over, the same cells would give 2.03 J/m², or less if those elements reacted in turn"]}, "run_times": ["structure search with the learned potential PET-MAD, 3 runs (202 to 325 atoms): 1,355 to 2,279 s each on 16 vCPUs (AMD EPYC, Intel Xeon).", "r²SCAN relaxation in our DFT code, 2 runs (257 to 325 atoms): 194 to 1,582 s each on 60 vCPUs (AMD EPYC, Intel Xeon).", "r²SCAN single point in our DFT code (325 atoms): 3,157 s on 60 vCPUs (AMD EPYC).", "r²SCAN single point in our DFT code, 2 runs (202 to 257 atoms): 256 to 337 s each on 60 vCPUs (AMD EPYC, Intel Xeon).", "r²SCAN relaxation in our DFT code (202 atoms): 377 s on 16 vCPUs (AMD EPYC)."]}